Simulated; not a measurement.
{"formula": "ZnSnN2", "space_group": "I-42d", "property": "point defect", "of": {"defect": "O on N's site"}, "method": {"name": "r²SCAN supercell at one k-point, searched from several starting structures in PBEsol, relaxed in VASP, given its energies by single points in our DFT code, corrected for its size, and set against HSE06's band edges", "program": "VASP 6.6.1 for the supercells' structures, with our DFT code for their energies, our DFT code for the band edges and the permittivity, and pydefect 0.10.1 for the correction", "known_error": "Twenty donors' levels were 0.15 eV from measured ones on average, but the seven deeper than 0.1 eV were 0.4 off and the worst 1.4; formation energies were 0.5 eV off for Schottky and Frenkel pairs, nearly all in halides, and a like calculation of neutral oxygen vacancies was 0.8 eV off. All those tests but the oxygen vacancies' had VASP's energies for the supercells, and not our DFT code's. The cells weren't relaxed again in our DFT code, which would usually change the energies only slightly."}, "notes": ["Only the nearest neighbours are listed, so longer bonds may be left out."], "caution": "Some of these results are doubtful; see the notes after them.", "values": {"host_band_gap_eV": 1.17, "stable_charges": [1, 0], "further_charges_may_be_stable": true, "transition_levels": [{"charges": "+1/0", "above_valence_band_eV": 1.17, "below_conduction_band_eV": 0.01, "kind": "shallow donor"}], "formation_energy_with_fermi_level_at_valence_band_top_eV": {"+1": -0.9, "0": 0.27}, "formation_energy_with_fermi_level_in_mid_gap_eV": -0.31, "growth_for_these_energies": {"chemical_potentials_from_elements_at_0_K_eV": {"O": -3.27, "N": -0.16}, "in_equilibrium_with": ["elemental Sn", "elemental Zn", "solid ZnO from the Materials Project"]}}, "structure": {"cell": {"a": 4.745, "c": 9.575}, "sites": [["Zn", "4a", 0, 0, 0], ["Sn", "4b", 0, 0, 0.5], ["N", "8d", 0.2468, 0.25, 0.125]], "relaxed_in": "r²SCAN", "starting_structure": "a calculated one from the Open Quantum Materials Database"}, "ground_state": {"method": "r²SCAN", "program": "our DFT code", "energy_above_hull_meV_per_atom": 8, "magnetic_order": "none"}, "notes_on_the_results": {"notes": ["Charges from +1 to −1 were calculated, in a supercell of 64 atoms whose images lie 9.5 Å apart. There, at one mean-value k-point, away from Γ, VASP relaxed ten defect structures with PBEsol, and then, with r²SCAN, the best at each charge that the defect held. A relaxation stops, often at its first step in the second functional, once it is predicted to gain under 4 meV more in the first or 8 meV in the second, and that gain is counted. One that runs out of steps may have up to 50 meV left. The size correction (after Kumagai and Oba) uses a static permittivity of 12.5 to 12.8 by axis, from our DFT code's perturbation theory with r²SCAN. That functional gives this crystal a direct gap of only 0.39 eV, so the permittivity is a rough one, from a coarse k-mesh that avoids the points of high symmetry.", "Aligned by the mean electrostatic potential, HSE06's valence-band top lies 0.58 eV below r²SCAN's, and its conduction-band bottom 0.19 eV above r²SCAN's, whose gap is 0.41 eV with the supercell's settings. These values leave out spin–orbit coupling, which hardly changes the ground state's gap. Unless it is said below, a deep level stays put while those edges move, so its depth changes by that edge's shift.", "The formation energies and levels are from single points in our DFT code with r²SCAN, at the same k-point, on the structures that VASP relaxed: the perfect cell's and the defect's at a charge of +1. The elements' energies are our DFT code's too, as the chemical potentials are. The structures, the spins, the orbitals that decide which states count and the band masses are VASP's. So are r²SCAN's own gap and band edges above.", "The level (+1/0) is shallow: no deeper state of its electron was found by a search that began in PBEsol, and a hydrogen-like model with a calculated band mass of 0.087 free-electron masses binds it by under 0.01 eV.", "At a charge of +1, it has 2 Sn at 2.10 Å and 2 Zn at 2.21 Å, where N had 2 Zn at 2.05 Å and 2 Sn at 2.07 Å.", "By these energies the crystal can't form from N₂ at 1000 K and 1 bar (−1.03 eV for N), so the growth that needs the least of that gas is taken, whether or not it is the best.", "At a charge of −1 the extra electrons spread widely from each of the search's usual starting structures that settled in PBEsol, whose conduction band lies too low. So four distorted starting structures were relaxed again at a k-point where that band lies 0.93 eV higher. The lowest structure that kept those electrons localised gave no such state back at the usual k-point, with its atoms held. A DX centre isn't ruled out.", "With the Fermi level less than 0.90 eV above the valence-band top its energy is below zero, so it would form until it had pushed the Fermi level back.", "The remaining notes are on the crystal's structure and ground state.", "The crystal lies 8 meV per atom above another structure of this formula, one from the Materials Project in space group Pna2_1.", "In r²SCAN, a gap as narrow as this crystal's is often half the real one, or less."]}, "run_times": {"this_property": ["Our DFT code, r²SCAN single point, 3 runs: from 5 s (8 atoms, 75 k-points) to 2.3 min (64 atoms, 1 k-point) on 4 vCPUs, summing to 3.1 min.", "Our DFT code, HSE06 single point (8 atoms, 147 k-points): 7.5 min on 16 vCPUs (AMD EPYC).", "Our DFT code, r²SCAN single point with band energies (8 atoms, 6×6×6 k-mesh, bands at 4 k-points): 9 s on 4 vCPUs (AMD EPYC).", "Our DFT code, r²SCAN DFPT permittivity and Born charges with their ground state (8 atoms, 75 k-points): 3.1 min on 4 vCPUs (AMD EPYC).", "Our DFT code, r²SCAN DFPT Γ-point phonons with their ground state (8 atoms, 75 k-points): 10 min on 4 vCPUs (AMD EPYC).", "pydefect, finite-size charge corrections, 10 runs: 2 to 3 s each on 4 vCPUs, summing to 22 s.", "Its runs, timed or not, include those on the perfect crystal, and any on an element, but not those behind its hull of competing phases."]}}